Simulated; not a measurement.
{"formula": "ZnGeN2", "space_group": "Pna2_1", "property": "lattice thermal conductivity", "of": {"temperature_K": 600}, "method": {"name": "the phonons' Boltzmann equation with three-phonon, four-phonon and isotope scattering, and wave-like tunnelling between branches, on forces from r²SCAN", "program": "The DFT code, phono3py 4.13 and FourPhonon 1.3, with our own scripts for the force constants", "known_error": "In our test of r²SCAN near 300 K on 44 crystals that are bonded in three dimensions, it lay typically 13% above single crystals' measured values and 50% above polycrystals', and one in ten was off by a factor of 2."}, "notes": ["The crystal is taken as perfectly ordered, and any mixing of its elements on one kind of site, as in a solid solution, would usually lower the conductivity, and greatly if their masses differ widely.", "The conductivity is a mean over directions, for the perfect lattice as it is at 0 K, whether or not that survives to this temperature.", "The force constants were fitted to the forces in 86 randomly displaced supercells, with Born charges found by perturbation theory with r²SCAN.", "The strongest bonds set the cubic forces' share, which says little of a loosely held atom.", "The carriers' medians are weighted by the heat that each mode carries, and that of the free path needn't be the product of the other two. These medians follow whichever modes still carry the heat, so more scattering can raise them.", "Branches are counted from the lowest at each wavevector.", "The phonons' mesh has 441 wavevectors, and a listed mode's share of the heat is that of all its equivalent wavevectors together. The modes nearest Γ also stand for the longer waves that the mesh misses, so their shares, and those of the lowest frequencies, depend on the mesh.", "Tunnelling between branches is in the conductivity, and is left out of the shares of the heat and of the medians. Tunnelling isn't calculated again for any figure in grains, with one isotope or without four-phonon scattering.", "The grains' walls are taken to scatter every phonon.", "Wavevectors q are in the reciprocal axes of the conventional cell.", "The remaining notes are on the crystal's structure and ground state.", "The gap in r²SCAN is typically 20 to 30% too narrow, by our tests."], "structure": {"cell": {"a": 5.447, "b": 6.425, "c": 5.187}, "sites": [["Zn", "4a", 0.0837, 0.1245, 0], ["Ge", "4a", 0.0766, 0.6254, 0.0009], ["N", "4a", 0.0661, 0.61, 0.3596], ["N", "4a", 0.0979, 0.1403, 0.393]], "relaxed_in": "r²SCAN", "starting_structure": "a measured one from the Crystallography Open Database"}, "values": {"conductivity_W_per_m_K": 28, "conductivity_by_axis_W_per_m_K": {"a": 27, "b": 28, "c": 28}, "isotopically_pure_conductivity_W_per_m_K": 29, "conductivity_in_100_nm_grains_W_per_m_K": 11, "lattice_thermal_diffusivity_mm2_per_s": 8.4, "isochoric_heat_capacity_MJ_per_m3_K": 3.3, "heat_carriers": {"median_free_path_nm": 190, "median_speed_km_per_s": 3.8, "median_lifetime_ps": 43, "percent_of_heat_capacity_that_carries_half_the_heat": 0.51}, "frequency_below_which_heat_is_carried_cm-1": {"50%": 75, "90%": 145}, "percent_of_heat_by_frequency_cm-1": {"0 to 50": 24, "50 to 75": 26, "75 to 100": 24, "100 to 125": 13, "125 to 150": 4, "150 to 175": 2, "175 to 200": 1, "200 to 225": 2, "over 225": 5}, "percent_of_heat_by_branch": {"1": 33, "2": 30, "3": 24, "4": 2, "5": 1, "6": 0, "7 to 48": 10}, "modes_that_carry_the_most_heat": [{"branch": 3, "at": "q = (1/7, 1/7, 1/9)", "equivalent_wavevectors": 8, "frequency_cm-1": 96, "speed_km_per_s": 6.8, "lifetime_ps": 30, "percent_of_heat": 3.1}, {"branch": 2, "at": "q = (0, 1/7, 0)", "equivalent_wavevectors": 2, "frequency_cm-1": 32, "speed_km_per_s": 4.2, "lifetime_ps": 240, "percent_of_heat": 2.8}, {"branch": 3, "at": "q = (1/7, 1/7, 0)", "equivalent_wavevectors": 4, "frequency_cm-1": 84, "speed_km_per_s": 7.0, "lifetime_ps": 44, "percent_of_heat": 2.7}, {"branch": 3, "at": "q = (0, 1/7, 0)", "equivalent_wavevectors": 2, "frequency_cm-1": 54, "speed_km_per_s": 7.1, "lifetime_ps": 81, "percent_of_heat": 2.7}, {"branch": 3, "at": "q = (0, 1/7, 1/9)", "equivalent_wavevectors": 4, "frequency_cm-1": 73, "speed_km_per_s": 7.0, "lifetime_ps": 47, "percent_of_heat": 2.6}, {"branch": 3, "at": "q = (1/7, 0, 1/9)", "equivalent_wavevectors": 4, "frequency_cm-1": 80, "speed_km_per_s": 6.9, "lifetime_ps": 43, "percent_of_heat": 2.6}, {"branch": 2, "at": "q = (1/7, 1/7, 1/9)", "equivalent_wavevectors": 8, "frequency_cm-1": 56, "speed_km_per_s": 4.2, "lifetime_ps": 64, "percent_of_heat": 2.5}, {"branch": 2, "at": "q = (0, 0, 1/9)", "equivalent_wavevectors": 2, "frequency_cm-1": 28, "speed_km_per_s": 3.8, "lifetime_ps": 270, "percent_of_heat": 2.5}], "heat_capacity_weighted_anharmonic_linewidth_percent_of_frequency": 1.6, "cubic_forces_at_classical_thermal_displacements_percent_of_harmonic": 20, "four_phonon_percent_of_heat_carrying_phonons_scattering": 8, "tunnelling_percent_of_conductivity": 1}, "ground_state": {"method": "r²SCAN", "program": "dft", "energy_above_hull_meV_per_atom": 0, "magnetic_order": "none"}, "notes_on_the_results": {"notes": ["The conductivity would be 9% higher without four-phonon scattering, and 1% lower in the relaxation-time approximation.", "Our own correction for the longest sound waves, which phono3py's mesh samples poorly, gives 17% of the conductivity.", "A separate calculation of its harmonic spectrum, by frozen waves, found no imaginary mode at its own wavevectors."]}, "run_times": {"this_property": ["Drawing of randomly displaced supercells: 2 s on 4 vCPUs (Intel Xeon).", "r²SCAN single point, 60 runs: from 8 s (64 atoms, 6 k-points) to 35 s (80 atoms, 6 k-points) on 16 vCPUs, summing to 17 min.", "r²SCAN single point, 30 runs: from 10 s (48 atoms, 4 k-points) to 55 s (80 atoms, 3 k-points) on 4 vCPUs, summing to 17 min.", "r²SCAN DFPT permittivity and Born charges with their ground state (16 atoms, 96 k-points, 800-point k-mesh for the field's response in a reduced basis): 3.5 min on 16 vCPUs (Intel Xeon).", "phono3py and FourPhonon, phonon Boltzmann transport with three-phonon scattering and randomly sampled four-phonon processes, after a fit of force constants to given forces (16 atoms, 441 three-phonon q-points): 2.8 min on 16 vCPUs (Intel Xeon).", "Together these used 7.3 vCPU-hours."]}}